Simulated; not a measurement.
{"formula": "Ca2HgO2Br2", "space_group": "C2/m", "property": "band gap", "method": {"name": "HSE06, without phonons or spin–orbit coupling, but for the values that name the coupling", "program": "dft", "known_error": "In our tests on crystals other than halides to which it gave 4 to 6 eV, HSE06 missed 14 measured band gaps by 0.4 eV on average, nearly always too narrow, and 28 edges of absorption by as much, either way."}, "notes": ["HSE06's band edges were sought on its k-mesh, at points where the ground state's bands lie at or near their edges, and where its own levels pointed to a narrower gap. So a place that symmetry doesn't fix is usually taken from those bands, and is only rough.", "The change that spin–orbit coupling makes to the gap is from HSE06 made self-consistent with it.", "Coordinates of k are in the reciprocal axes of the conventional cell."], "structure": {"cell": {"a": 11.999, "b": 3.774, "c": 8.167, "beta": 126.68}, "sites": [["Ca", "4i", 0.1814, 0, 0.7756], ["Hg", "2a", 0, 0, 0], ["O", "4i", 0.1913, 0, 0.0687], ["Br", "4i", 0.4213, 0, 0.6176]], "relaxed_in": "r²SCAN", "starting_structure": "a calculated one from the Alexandria database"}, "values": {"band_gap_eV": 4.22, "gap_type": "indirect", "valence_top_at": "near k = (1, 0.08, −0.5)", "conduction_bottom_at": "Γ", "least_direct_gap_eV": 4.69, "least_direct_gap_at": "Γ", "band_gap_with_spin_orbit_eV": 4.17, "least_direct_gap_with_spin_orbit_eV": 4.59}, "ground_state": {"method": "r²SCAN", "program": "dft", "energy_above_hull_meV_per_atom": 0, "band_gap_eV": 3.49, "band_gap_with_spin_orbit_eV": 3.44, "magnetic_order": "none"}, "run_times": {"this_property": ["HSE06 single point with band energies, 2 runs (7 atoms): 5 s (24 k-points, bands at 1 k-point) and 7 s (45 k-points, bands at 7 k-points) on 16 vCPUs.", "HSE06+SOC single point with band energies (7 atoms, 24 k-points, bands at 1 k-point): 52 s on 16 vCPUs (Intel Xeon).", "Together these used 17 vCPU-minutes."]}}